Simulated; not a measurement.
{"formula": "BaLaIn", "space_group": "P4/nmm", "property": "a calculation that gave no result", "of": {"calculation": "magnetocrystalline anisotropy", "settings": {"functional": "r2SCAN", "self-consistent": false}}, "method": {"name": "magnetocrystalline anisotropy, for the crystal as relaxed in r²SCAN", "program": "dft"}, "notes": ["The remaining notes are on the crystal's structure and ground state.", "r²SCAN can give a metal moments that are too large, or that the real one lacks, and can choose the wrong order."], "structure": {"origin_choice": 2, "cell": {"a": 4.216, "c": 13.836}, "sites": [["Ba", "2c", 0.25, 0.25, 0.143], ["La", "2c", 0.25, 0.25, 0.4161], ["In", "2c", 0.25, 0.25, 0.697]], "relaxed_in": "r²SCAN", "starting_structure": "a calculated one from the Alexandria database"}, "ground_state": {"method": "r²SCAN", "program": "dft", "energy_above_hull_meV_per_atom": 39, "magnetic_order": "antiferromagnetic"}, "notes_on_the_results": {"notes": ["The anisotropy is not settled, since the spins' response to spin–orbit coupling could not be solved.", "The remaining notes are on the crystal's structure and ground state.", "The crystal's relaxation began in space group Pmmn with 6 atoms in the primitive cell, and ended within 0.03 Å of the higher symmetry of space group P4/nmm.", "Another structure of this formula, one from Alexandria in space group P4/nmm too but with its atoms arranged differently, lies 18 meV per atom below the crystal."]}, "run_times": {"this_calculation": ["r²SCAN single point with force-theorem magnetic anisotropy, stopped by an error (12 atoms, 98 k-points, spin-polarised): 3.1 min on 16 vCPUs (Intel Xeon)."]}}